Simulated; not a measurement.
{"formula": "BaClF", "space_group": "P4/nmm", "property": "surface energy and band edges", "of": {"face": "(1 0 0)", "termination": "half a plane of BaClF, with BaClF at 2.20 Å beneath it as cut"}, "method": {"name": "r²SCAN on a slab, with HSE06 for the band edges that are marked so", "program": "dft", "known_error": "In our tests on ten faces, ionisation energies were on average 0.4 eV off in HSE06 and 0.8 in r²SCAN, and up to 1.1 and 1.7 too low (MgO), and seven faces' affinities 0.3 and 0.4 eV off on average, and up to 0.9 and 1.2; the surface energy is untested."}, "notes": ["The band edges are the crystal's own, and leave out the face's states in the gap.", "The cut leaves half of one plane on each side, and a face that ends in a whole plane can have very different values.", "The cut breaks 12.5 Ba–Cl (3.29 Å) and 6.3 Ba–F (2.65 Å) bonds per nm², for the two new faces together.", "The slab is bare and stoichiometric. A learned potential (PET-OMat) chose its cut and starting positions, from which r²SCAN relaxed it, with its middle held. A reconstruction may have been missed.", "The remaining notes are on the crystal's structure and ground state.", "The gap of a halide in r²SCAN is typically 25 to 35% too narrow, by our tests."], "caution": "Some of these results are doubtful; see the notes after them.", "structure": {"origin_choice": 2, "cell": {"a": 4.405, "c": 7.24}, "sites": [["Ba", "2c", 0.25, 0.25, 0.2039], ["Cl", "2c", 0.25, 0.25, 0.6495], ["F", "2a", 0.75, 0.25, 0]], "relaxed_in": "r²SCAN", "starting_structure": "a measured one from the Crystallography Open Database", "slab": {"atoms": 72, "thickness_A": 26.4, "surface_cell": {"a": 4.41, "b": 14.48, "gamma": 90.0}}}, "values": {"surface_energy_J_per_m2": 0.54, "ionisation_energy_eV": 6.63, "electron_affinity_eV": 0.68, "ionisation_energy_hse06_eV": 7.25, "electron_affinity_hse06_eV": 0.41, "gap_at_face_eV": 5.36, "filled_surface_states_above_valence_top_eV": 0.24, "empty_surface_states_below_conduction_bottom_eV": 0.35, "tensile_surface_stress_averaged_over_directions_N_per_m": 0.2, "outer_atoms_move_out_from_slab_middle_A": {"Ba": -0.26, "Cl": -0.01, "F": -0.07}}, "ground_state": {"method": "r²SCAN", "program": "dft", "energy_above_hull_meV_per_atom": 0, "magnetic_order": "none"}, "notes_on_the_results": {"notes": ["The lowest of the face's empty states lies only 1.04 eV under the vacuum level, and so may reach well outside the face.", "Another cut of this face gives 0.5 J/m²."]}, "run_times": {"this_property": ["The learned potential PET-OMat, first guess at the structure, which DFT may not use (6 atoms): 14 s on 4 vCPUs (Intel Xeon).", "The learned potential PET-OMat, screening and relaxations of candidate slabs, 3 runs (at most 128 atoms): from 29 s (1 face) to 95 s (12 faces) on 16 vCPUs (AMD EPYC), summing to 3.0 min.", "r²SCAN relaxation in a fixed cell (12 atoms, 16 k-points, cell with vacuum, 4 steps): 8 s on 4 vCPUs (AMD EPYC 9R45).", "r²SCAN single point, 2 runs: 4 s (6 atoms, 100 k-points) and 6 s (12 atoms, 25 k-points, cell with vacuum) on 4 vCPUs (Intel Xeon 6975P-C).", "r²SCAN relaxation in a fixed cell (18 atoms, 16 k-points, cell with vacuum, 2 steps): 13 s on 4 vCPUs (AMD EPYC).", "r²SCAN relaxation in a fixed cell, 6 runs (cell with vacuum): from 12 s (24 atoms, 8 k-points, 4 steps) to 66 s (72 atoms, 8 k-points, 5 steps) on 16 vCPUs (AMD EPYC), summing to 2.8 min.", "r²SCAN single point, 10 runs: from 6 s (12 atoms, 9 k-points, cell with vacuum) to 35 s (48 atoms, 3 k-points, cell with vacuum) on 4 vCPUs (AMD EPYC), summing to 2.7 min.", "r²SCAN single point, 4 runs (cell with vacuum): from 13 s (36 atoms, 15 k-points) to 46 s (72 atoms, 10 k-points) on 16 vCPUs (AMD EPYC), summing to 1.8 min.", "r²SCAN single point with band energies, 4 runs (cell with vacuum): from 10 s (18 atoms, 25 k-points, bands at 23 k-points) to 2.4 min (72 atoms, 10 k-points, bands at 21 k-points) on 16 vCPUs (AMD EPYC), summing to 3.9 min.", "r²SCAN single point with band energies (6 atoms, 75 k-points, bands at 1 k-point): 5 s on 4 vCPUs (AMD EPYC).", "HSE06 single point, 5 runs: from 6 s (6 atoms, 75 k-points) to 71 s (48 atoms, 3 k-points, cell with vacuum) on 16 vCPUs (AMD EPYC), summing to 2.3 min.", "Together these used 3.9 vCPU-hours.", "These runs were for 4 cuts of its faces together."]}}